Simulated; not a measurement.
{"property": "core-level binding energies and their shifts (XPS)", "surface": "bare Ru(0001)", "species": "Si(nPr)(OMe)3 (trimethoxy(propyl)silane), adsorbed whole. 2 of its O are each bonded to 1 Ru of the surface.", "structure_from": "r²SCAN+rVV10 in our DFT code relaxed it, after a search with a learned potential. It's the lowest structure found in which the adsorbate stays whole, and its reactions, which may lead lower, weren't searched for. In that functional it lies at -1.93 eV from the clean slab and the free adsorbate.", "series": ["Core levels after adsorption of Si(nPr)(OMe)3 on the close-packed faces of bare metals, changing the metal", "Core levels after adsorption of Si(nPr)(OMe)3 on the metals, nitrides and oxides that meet in selective deposition, changing the surface", "Core levels after adsorption of Si(nPr)(OMe)3 on Ru(0001), changing how the surface is ended"], "slab": "The slab was cut from the bulk crystal, with 4 atomic layers. The lowest 2 are held at the bulk's places. Its pattern was then repeated in a wider cell. Here its cell has 100 Ru, Si, 6 C, 16 H and 3 O in all, on 1.57 nm², which makes 0.63 of the added species per nm².", "definition": "A binding energy is the energy that takes one electron out of that atom's core shell, with the other electrons relaxed and the nuclei held, as in the main line of an X-ray photoelectron spectrum (XPS). It counts from the Fermi level. For a shift from a gas, the clean face's work function is added. A shift is this line less the other, so that a positive one is a higher binding energy. Its initial-state part is the change in the depth of the shell's Kohn–Sham level without a hole, and its final-state part is the rest, which is negative where the hole is better screened. Satellites, multiplets and vibrations are left out.", "method": "Plane-wave PAW DFT in VASP 6.6.1, in r²SCAN, RPBE and PBEsol, all on that one structure, with a cutoff of 450 eV, real-space projectors, Gaussian smearing of 0.15 eV, a shifted 3×3 mesh, and the Coulomb kernel cut off across the vacuum. The PAW files are Ru, Si_GW, C, H and O. Each energy is the difference of two self-consistent total energies, with and without the hole (ΔSCF). The hole is spherical and has no spin, and the rest of the core is frozen. The runs have no spin. The electron goes to the Fermi level. Our own classical correction, for a charge and its mirror image with the calculated dipole, takes out the repulsion of the hole's periodic images. Charges are Bader's, from critic2, and count the hole's own. They're only a rough guide to a shift, since a hole makes its atom's basin swell, and the border between two atoms of one element moves easily. So a species' gain of Bader electrons overstates what the hole draws from the slab, most of all where its atom is bonded to the surface. A bond here is a distance within about 0.4 Å of the sum of two covalent radii.", "scale": "The calculation gives only differences, so each functional is made to match one measured line of each element, which no shift depends on: Si 2p3/2 at 107.1 eV in SiH4 gas (our estimate from the 107.3 eV that Ozaki et al., 2016 give for Si 2p, which we take for the doublet's centre); O 1s at 539.9 eV in H2O gas (as given by Ozaki et al., 2016); C 1s at 290.84 eV in CH4 gas (as given by Wang and Chong, 2025); Ru 3d5/2 at 280 eV from the Fermi level in ruthenium (as given by the X-Ray Data Booklet).", "known_errors": "Our lab check was on faces of metals, clean and with atoms or small molecules. r²SCAN missed 19 measured shifts of the substrate's own top atoms by 0.07 eV on average, or 20% of their mean size (RPBE by 0.06 eV and PBEsol by 0.06 eV), and by 0.1 at most, and had the right sign in 15 of the 15 of 0.2 eV or more. It missed 34 binding energies by 0.20 eV on average, or 0.05% (RPBE by 0.26 eV and PBEsol by 0.27 eV), and by 0.7 at most. In a change of those from one species or surface to another it missed by 0.29 eV, or 23% of the changes' mean size. That met our own marks. It had no case like this one, with such a species on this sort of substrate, so these values' errors may be larger. On the molecules by which we chose the PAW files, r²SCAN's shifts differed on average from those of all-electron PySCF, whose whole core relaxes, by 0.18 eV for Si (7%; 6 molecules; 0.11 eV in the final-state part alone), 0.03 eV for O (2%; 8 molecules; 0.05 eV in the final-state part alone), 0.05 eV for C (1%; 10 molecules; 0.03 eV in the final-state part alone) and 0.34 eV for Ru (5%; 3 molecules; 0.07 eV in the final-state part alone). In tests on Al, Cu or Ru, a line moved by 0.02 eV on average and 0.07 at most with the holes twice as far apart, at the same coverage (6 holes, in PBEsol); by 0.01 eV on average and 0.02 at most with a finer k-mesh (6 holes, in PBEsol); by 0.04 eV on average and 0.14 at most with a cutoff of 600 eV and exact projectors (6 holes, in r²SCAN). At the top of a tall species the holes' distance moved one by 0.11 eV. No thicker slab of a metal was tested. No shift of a surface species from a free molecule was checked against measurements, and such a one also has the error of the face's vacuum level. The lines are for this coverage, and include the field of the species in the other cells. In three PBEsol tests outside metals, a quarter of the coverage moved a line by 0.14 to 0.37 eV, or 14 to 27% of the species' change to the vacuum level. A line also depends on its structure: bonds 0.02 Å shorter moved one molecule's Hf 4f by 0.22 eV.", "substrate": {"about": "Its own lines are of a hole in a supercell of 96 atoms of the bulk crystal, at the slab's calculated lattice. The scales' crystals have lattices of their own, so even a pure metal's line can differ a little from the one that sets its scale.", "binding_energy_eV": {"Ru 3d5/2": {"r²SCAN": 279.99, "RPBE": 280.0, "PBEsol": 279.99}}, "clean_face's_work_function_eV": {"r²SCAN": 5.05, "RPBE": 4.87, "PBEsol": 5.17}, "work_function_with_the_species_in_r²SCAN_eV": 3.88}, "lines": [{"line": "Si 2p3/2", "atom": "Si1", "which_is": "Si in Si(nPr)(OMe)3, bonded to 3 O and C", "atoms_like_it_with_itself": 1, "bond_lengths_ang": {"O": [1.63, 1.66, 1.66], "C": [1.84]}, "height_over_the_clean_face's_outermost_heavy_atom_ang": 3.1, "binding_energy_eV": {"r²SCAN": 102.55, "RPBE": 102.42, "PBEsol": 102.28}, "shifts": [{"from": "free Si(nPr)(OMe)3's Si bonded to 3 O and C", "eV": {"r²SCAN": 0.47, "RPBE": 0.31, "PBEsol": 0.42}, "initial-state_part_in_r²SCAN_eV": 2.33, "final-state_part_in_r²SCAN_eV": -1.86}], "in_r²SCAN": {"bader_charge_without_and_with_the_hole_e": [3.07, 2.86], "species'_gain_of_bader_electrons_with_the_hole": 0.4, "correction_for_the_hole's_images_already_included_eV": -0.05}}, {"line": "O 1s", "atom": "O2", "which_is": "O in Si(nPr)(OMe)3, bonded to C and Si, and to Ru of the surface", "atoms_like_it_with_itself": 2, "bond_lengths_ang": {"C": [1.45], "Si": [1.66], "surface Ru": [2.26]}, "height_over_the_clean_face's_outermost_heavy_atom_ang": 2.3, "binding_energy_eV": {"r²SCAN": 532.95, "RPBE": 532.85, "PBEsol": 532.91}, "shifts": [{"from": "free Si(nPr)(OMe)3's O bonded to C and Si", "eV": {"r²SCAN": 0.2, "RPBE": 0.03, "PBEsol": 0.19}, "initial-state_part_in_r²SCAN_eV": 2.74, "final-state_part_in_r²SCAN_eV": -2.54}], "in_r²SCAN": {"bader_charge_without_and_with_the_hole_e": [-1.37, -0.83], "species'_gain_of_bader_electrons_with_the_hole": 0.37, "correction_for_the_hole's_images_already_included_eV": -0.02}}, {"line": "C 1s", "atom": "C3", "which_is": "C in Si(nPr)(OMe)3, bonded to 3 H and O", "atoms_like_it_with_itself": 3, "bond_lengths_ang": {"H": [1.09, 1.09, 1.09], "O": [1.45]}, "height_over_the_clean_face's_outermost_heavy_atom_ang": 3.0, "binding_energy_eV": {"r²SCAN": 286.45, "RPBE": 286.34, "PBEsol": 286.22}, "shifts": [{"from": "free Si(nPr)(OMe)3's C bonded to 3 H and O (the mean of 3 such atoms, at 292.16 eV in r²SCAN, which lie from 292.09 to 292.29)", "eV": {"r²SCAN": -0.66, "RPBE": -0.84, "PBEsol": -0.71}, "initial-state_part_in_r²SCAN_eV": 1.77, "final-state_part_in_r²SCAN_eV": -2.43}], "in_r²SCAN": {"bader_charge_without_and_with_the_hole_e": [0.41, -0.65], "species'_gain_of_bader_electrons_with_the_hole": 0.43, "range_of_the_like_atoms'_initial-state_shifts_from_this_one_eV": [-0.08, 0.03], "correction_for_the_hole's_images_already_included_eV": -0.03}}, {"line": "O 1s", "atom": "O4", "which_is": "O in Si(nPr)(OMe)3, bonded to C and Si", "atoms_like_it_with_itself": 1, "bond_lengths_ang": {"C": [1.43], "Si": [1.63]}, "height_over_the_clean_face's_outermost_heavy_atom_ang": 4.6, "binding_energy_eV": {"r²SCAN": 533.11, "RPBE": 533.04, "PBEsol": 533.04}, "shifts": [{"from": "free Si(nPr)(OMe)3's O bonded to C and Si", "eV": {"r²SCAN": 0.39, "RPBE": 0.25, "PBEsol": 0.34}, "initial-state_part_in_r²SCAN_eV": 1.94, "final-state_part_in_r²SCAN_eV": -1.55}], "in_r²SCAN": {"bader_charge_without_and_with_the_hole_e": [-1.38, -0.79], "species'_gain_of_bader_electrons_with_the_hole": 0.38, "correction_for_the_hole's_images_already_included_eV": -0.13}}, {"line": "C 1s", "atom": "C5", "which_is": "C in Si(nPr)(OMe)3, bonded to 2 H, C and Si", "atoms_like_it_with_itself": 1, "bond_lengths_ang": {"H": [1.1, 1.11], "C": [1.53], "Si": [1.84]}, "height_over_the_clean_face's_outermost_heavy_atom_ang": 3.3, "binding_energy_eV": {"r²SCAN": 284.32, "RPBE": 284.33, "PBEsol": 284.27}, "shifts": [{"from": "free Si(nPr)(OMe)3's C bonded to 2 H, C and Si", "eV": {"r²SCAN": -0.42, "RPBE": -0.55, "PBEsol": -0.45}, "initial-state_part_in_r²SCAN_eV": 1.71, "final-state_part_in_r²SCAN_eV": -2.13}], "in_r²SCAN": {"bader_charge_without_and_with_the_hole_e": [-0.71, -1.41], "species'_gain_of_bader_electrons_with_the_hole": 0.37, "correction_for_the_hole's_images_already_included_eV": -0.05}}, {"line": "C 1s", "atom": "C6", "which_is": "C in Si(nPr)(OMe)3, bonded to 2 H and 2 C", "atoms_like_it_with_itself": 1, "bond_lengths_ang": {"H": [1.1, 1.1], "C": [1.52, 1.53]}, "height_over_the_clean_face's_outermost_heavy_atom_ang": 3.5, "binding_energy_eV": {"r²SCAN": 284.9, "RPBE": 284.89, "PBEsol": 284.78}, "shifts": [{"from": "free Si(nPr)(OMe)3's C bonded to 2 H and 2 C", "eV": {"r²SCAN": -0.62, "RPBE": -0.76, "PBEsol": -0.68}, "initial-state_part_in_r²SCAN_eV": 1.34, "final-state_part_in_r²SCAN_eV": -1.96}], "in_r²SCAN": {"bader_charge_without_and_with_the_hole_e": [0.12, -1.04], "species'_gain_of_bader_electrons_with_the_hole": 0.34, "correction_for_the_hole's_images_already_included_eV": -0.07}}, {"line": "C 1s", "atom": "C7", "which_is": "C in Si(nPr)(OMe)3, bonded to 3 H and C", "atoms_like_it_with_itself": 1, "bond_lengths_ang": {"H": [1.09, 1.09, 1.1], "C": [1.52]}, "height_over_the_clean_face's_outermost_heavy_atom_ang": 3.6, "binding_energy_eV": {"r²SCAN": 284.51, "RPBE": 284.53, "PBEsol": 284.38}, "shifts": [{"from": "free Si(nPr)(OMe)3's C bonded to 3 H and C", "eV": {"r²SCAN": -0.86, "RPBE": -0.99, "PBEsol": -0.9}, "initial-state_part_in_r²SCAN_eV": 1.09, "final-state_part_in_r²SCAN_eV": -1.95}], "in_r²SCAN": {"bader_charge_without_and_with_the_hole_e": [0.0, -1.11], "species'_gain_of_bader_electrons_with_the_hole": 0.3, "correction_for_the_hole's_images_already_included_eV": -0.08}}, {"line": "Ru 3d5/2", "atom": "Ru8", "which_is": "surface Ru bonded to 9 Ru, and to O of the species", "atoms_like_it_with_itself": 2, "bond_lengths_ang": {"Ru": "2.60 to 2.74", "species O": [2.26]}, "height_over_the_clean_face's_outermost_heavy_atom_ang": 0.0, "binding_energy_eV": {"r²SCAN": 279.78, "RPBE": 279.78, "PBEsol": 279.82}, "shifts": [{"from": "the substrate's own line", "eV": {"r²SCAN": -0.21, "RPBE": -0.22, "PBEsol": -0.18}, "initial-state_part_in_r²SCAN_eV": -0.15, "final-state_part_in_r²SCAN_eV": -0.06}], "in_r²SCAN": {"bader_charge_without_and_with_the_hole_e": [0.1, -0.18], "correction_for_the_hole's_images_already_included_eV": 0.0}}], "agreement_of_the_functionals": {"shifts_whose_sign_they_agree_on": 7, "shifts_whose_sign_they_disagree_on": 0, "other_shifts_within_0.1_eV_of_zero_in_one_or_more": 1, "their_mean_span": "0.13 eV, or 28% of the shifts' mean size"}, "clean_face's_top_atoms'_binding_energies_in_r²SCAN_eV": ["Ru bonded to 9 Ru, 0.0 Å deep: 279.65", "Ru bonded to 12 Ru, 2.0 Å deep: 280.16"], "structure": {"about": "In Å, with z along the outward normal. The atoms with lines are numbered, and the rest of the species and the slab's nearest atoms follow.", "cell_ang": [[13.485, 0.0, 0.0], [-6.743, 11.678, 0.0], [0.0, 0.0, 22.0]], "atoms": ["Si1 0.00 0.00 0.00", "O2 1.12 0.91 -0.83", "C3 1.94 1.87 -0.13", "O4 0.61 -0.34 1.47", "C5 -1.64 0.81 0.18", "C6 -2.80 -0.17 0.42", "C7 -4.14 0.54 0.52", "Ru8 1.11 0.99 -3.08", "H -4.96 -0.16 0.63", "H -4.16 1.23 1.37", "H -4.33 1.13 -0.38", "H -2.62 -0.77 1.32", "H -2.84 -0.88 -0.42", "H -1.85 1.41 -0.72", "H -1.59 1.54 1.00", "C -0.40 -2.67 -0.17", "O -0.09 -1.43 -0.85", "H -0.46 -2.50 0.90", "H 0.38 -3.39 -0.41", "H -1.36 -3.04 -0.54", "H 2.99 1.63 -0.33", "H 1.71 2.87 -0.51", "H 1.74 1.83 0.94", "C 1.87 -1.00 1.63", "H 1.71 -1.90 2.22", "H 2.31 -1.29 0.66", "H 2.56 -0.34 2.15", "Ru -0.24 -1.38 -3.09", "Ru -1.63 1.00 -3.13", "Ru 2.45 1.75 -5.17", "Ru -0.24 1.75 -5.17", "Ru 1.10 -0.58 -5.17", "Ru -1.61 -3.72 -3.14", "Ru 2.46 3.33 -3.13", "Ru 3.83 0.97 -3.14", "Ru -0.26 3.34 -3.14", "Ru 2.49 -1.38 -3.14", "Ru -4.30 0.98 -3.13", "Ru -2.97 -1.36 -3.13", "Ru 1.12 -3.73 -3.14", "Ru -2.94 3.32 -3.13"]}, "run_times": ["the ground state of a slab in VASP, in PBEsol and then RPBE and then r²SCAN (126 atoms): 5,475 s on 16 vCPUs (Intel Xeon).", "a core hole of a slab in VASP, in PBEsol and then RPBE and then r²SCAN, 8 runs (126 atoms): 3,539 to 8,514 s each on 16 vCPUs (AMD EPYC, Intel Xeon)."]}